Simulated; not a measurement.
{"formula": "WSe2", "space_group": "P6_3/mmc", "property": "point defect", "of": {"defect": "interstitial H"}, "method": {"name": "HSE06 supercell at one k-point, with the atoms relaxed from where r²SCAN+rVV10 left them after a search in PBEsol, and corrected for its size, with r²SCAN+rVV10's changes of energy in a larger supercell of 114 atoms", "program": "VASP 6.6.1, with our DFT code for the band gap and the permittivities, and pydefect 0.10.1 for the correction", "known_error": "This sort of defect wasn't checked systematically, but donors' levels deeper than 0.1 eV were 0.3 eV from measured ones on average, and anion vacancies' 0.5 eV; those tests had no larger supercell and no relaxation in the hybrid."}, "notes": ["Charges from +1 to −1 were calculated, in a supercell of 54 atoms whose images lie 9.9 Å apart. There, at one mean-value k-point, away from Γ, VASP relaxed 14 defect structures with PBEsol, and then, with r²SCAN+rVV10, the best at each charge that the defect held. A relaxation stops, often at its first step in the second functional, once it is predicted to gain under 4 meV more in the first or 8 meV in the second, and that gain is counted. One that runs out of steps may have up to 50 meV left. The size correction (after Kumagai and Oba) uses a static permittivity of 6.4 to 14.6 by axis.", "Only the nearest neighbours are listed, so longer bonds may be left out.", "The remaining notes are on the crystal's structure and ground state.", "The gap in r²SCAN+rVV10 is typically 20 to 30% too narrow, by our tests."], "values": {"host_band_gap_eV": 1.52, "stable_charges": [1, 0], "transition_levels": [{"charges": "+1/0", "above_valence_band_eV": 1.15, "below_conduction_band_eV": 0.37}], "capture_of_a_carrier": {"charge_before": 0, "captures": "hole", "zero_phonon_line_eV": 1.15, "relaxation_energy_eV": 0.41, "mean_phonon_energy_meV": 33, "huang_rhys_factor": 12.4, "classical_barrier_to_nonradiative_capture_eV": 0.33, "emission_peak_if_radiative_eV": 0.74, "emission_width_at_300_K_eV": 0.37}}, "structure": {"cell": {"a": 3.3, "c": 13.149}, "sites": [["W", "2c", "1/3", "2/3", 0.25], ["Se", "4f", "1/3", "2/3", 0.6233]], "relaxed_in": "r²SCAN+rVV10", "starting_structure": "a measured one from the Crystallography Open Database"}, "ground_state": {"method": "r²SCAN+rVV10", "program": "our DFT code", "energy_above_hull_meV_per_atom": 0, "magnetic_order": "none"}, "notes_on_the_results": {"notes": ["VASP then relaxed the perfect cell and four of the defect's structures in HSE06, on the same lattice but without dispersion forces. The perfect cell's atoms moved by up to 0.02 Å, which gained 0.13 eV, and the defect's structures were given the same moves beforehand. The valence-band top is the perfect cell's highest level, moved by r²SCAN's step from its k-point to the true top. The gap of 1.52 eV is HSE06's by our DFT code on r²SCAN's structure, plus the 0.02 eV by which relaxing widened it at the cell's k-point. These values leave out spin–orbit coupling, which narrows the ground state's gap by 0.08 eV.", "With r²SCAN+rVV10, VASP also relaxed the states that are stable or nearly so in a larger supercell, of 114 atoms whose images lie 14.4 Å apart, and corrected them likewise. That changed their energies by −0.03 eV at +1, +0.04 eV at 0 and −0.03 eV at −1. HSE06 wasn't run in that cell, and its energies at those charges are given the same changes.", "As the Fermi level rises through the gap, the defect's charge goes from +1 to 0. (+1/0) lies 1.15 eV above the valence-band top and 0.37 eV below the conduction-band bottom. No negative state was found to be stable in the gap (though the crossing (0/−1) lies only 0.11 eV inside the conduction band).", "Counting from the valence-band top, the study from r²SCAN+rVV10's energies, in HSE06's gap of 1.50 eV on r²SCAN's structure, has (+1/0) at 1.16 eV; (0/−1) at 1.45 eV.", "At a charge of +1, it has 3 W at 1.92 Å. At a charge of 0, with one unpaired electron and 68% of the atoms' spin on one W, it has 2 W at 1.83 Å.", "At a charge of −1 it can rearrange, but the best such structure that was found misses being stable by 0.11 eV where it comes nearest: it has 2 W at 1.81 to 1.84 Å.", "The defect's own relaxation in HSE06 gained 0.00 eV at +1, 0.04 eV at 0 and 0.03 eV at −1.", "From H₂ gas at 1000 K and 1 bar, whatever else that would form, H⁺ costs 1.02 eV with the Fermi level at the valence-band top.", "At a charge of 0 the defect can capture a hole from the valence-band top, which frees 1.15 eV. The atoms then move, by 4.0 amu^½ Å in mass-weighted distance, and give 0.41 eV to phonons, so the emission peaks at 0.74 eV. By the forces that set off that motion, the phonons' mean energy is 33 meV, and so the Huang–Rhys factor is 12. That makes the band 0.28 eV wide at half its height in the cold, and 0.37 eV at 300 K. The two states' parabolas cross 0.33 eV up, which is the classical barrier to capture without light. Any error in HSE06's gap passes into these energies. Stiff modes rule the phonons' mean energy, so the Huang–Rhys factor is a lower bound. In our one test, HSE06 put the emission of C in GaN 0.6 eV too low."]}, "run_times": {"this_property": ["Our DFT code, r²SCAN single point, 2 runs (6 atoms): 4 s (363 k-points) and 6 s (98 k-points) on 4 vCPUs.", "Our DFT code, r²SCAN single point with band energies, 3 runs (6 atoms): from 4 s (98 k-points, bands at 27 k-points) to 15 s (243 k-points, bands at 4 k-points) on 4 vCPUs, summing to 28 s.", "Our DFT code, HSE06 single point with band energies (6 atoms, 128 k-points, bands at 3 k-points): 21 s on 16 vCPUs (AMD EPYC).", "Our DFT code, r²SCAN DFPT Γ-point phonons, permittivity and Born charges with their ground state (6 atoms, 128 k-points, 128-point k-mesh for the density and further k-points of its own for the field's response): 44 s on 4 vCPUs (AMD EPYC 9R45).", "pydefect, finite-size charge corrections, 28 runs: 2 to 3 s each on 4 vCPUs, summing to 64 s.", "Its runs, timed or not, include those on the perfect crystal, and the semilocal search for the defect's structures."]}}